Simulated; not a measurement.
{"formula": "CaBi2HfO6", "space_group": "R3", "property": "point defect", "of": {"defect": "N on O's site", "site": ["O", "9b", 0.0123, 0.4195, 0.78]}, "method": {"name": "HSE06 supercell at one k-point, with the atoms held where r²SCAN left them after a search in PBEsol, and corrected for its size", "program": "VASP 6.6.1, with our DFT code for the band gap and the permittivities, and pydefect 0.10.1 for the correction"}, "notes": ["Each charge's spin was chosen at a k-point that splits degenerate levels, and in PBEsol unless another came close there, so a higher one may be the true one. Only the nearest neighbours are listed, so longer bonds may be left out.", "The remaining notes are on the crystal's structure and ground state.", "With spin–orbit coupling a gap in r²SCAN is usually too narrow, so it needn't be nearer the real one than the gap without."], "caution": "Some of these results are doubtful; see the notes after them.", "structure": {"cell": {"a": 5.913, "c": 14.847}, "sites": [["Ca", "3a", 0, 0, 0], ["Bi", "3a", 0, 0, 0.2172], ["Bi", "3a", 0, 0, 0.7148], ["Hf", "3a", 0, 0, 0.5053], ["O", "9b", 0.0123, 0.4195, 0.78], ["O", "9b", 0.0284, 0.7519, 0.6079]], "relaxed_in": "r²SCAN", "starting_structure": "a calculated one from the Alexandria database"}, "values": {"host_band_gap_eV": 4.29, "stable_charges": null, "transition_levels": [{"charges": "+3/+2", "above_valence_band_eV": 0.7, "below_conduction_band_eV": 3.58}, {"charges": "+2/-1", "above_valence_band_eV": null, "below_conduction_band_eV": null}]}, "ground_state": {"method": "r²SCAN", "program": "our DFT code", "energy_above_hull_meV_per_atom": 54, "magnetic_order": "none"}, "notes_on_the_results": {"notes": ["Charges from +3 to −1 were calculated, in a supercell of 60 atoms whose images lie 10.3 Å apart. There, at one mean-value k-point, away from Γ, VASP relaxed 17 defect structures with PBEsol, and then, with r²SCAN, the best at each charge that the defect held. A relaxation stops, often at its first step in the second functional, once it is predicted to gain under 4 meV more in the first or 8 meV in the second, and that gain is counted. One that runs out of steps may have up to 50 meV left. The size correction (after Kumagai and Oba) uses a static permittivity of 24 to 36 by axis. Of two sites it is on the one that is lowest at a charge of −1, by 0.12 eV in PBEsol. Its other charges were started only there, and on another site its levels may differ.", "VASP then ran HSE06 on six of the defect's structures and on the perfect cell, with the atoms held. Those are the states that were stable in r²SCAN or might become so, and the hybrid hasn't tested any other charge. The valence-band top is the perfect cell's highest level, moved by r²SCAN's step from its k-point to the true top, and the gap of 4.3 eV is HSE06's by our DFT code. These values leave out spin–orbit coupling, which narrows the ground state's gap by 0.59 eV.", "The study in r²SCAN has these doubts. The closed shell at a charge of +1 came out unstable beside a stable open one, from whose structure it wasn't started. So a lower form or spin of it may have been missed, and its energy and levels aren't settled. The hybrid ran only on its structures, so a level beside a charge of +1 isn't settled here either.", "As the Fermi level rises through the gap, the defect's charge seems to go from +3 to +2, then −1. (+3/+2) lies 0.70 eV above the valence-band top and 3.58 eV below the conduction-band bottom. (+2/−1) isn't settled, and came out 1.26 eV above the valence-band top and 3.02 eV below the conduction-band bottom. It takes more than one electron at once (negative U), and there the charge +1 lies 0.55 eV higher and 0 lies 0.21 eV higher.", "Counting from the valence-band top, the study from r²SCAN's energies, in the same gap, has (+3/+2) at 0.73 eV; (+2/−1) at 1.16 eV. Not all of that study's levels are settled.", "At a charge of −1, it has 1 Hf at 2.09 Å, 2 Bi at 2.24 to 2.29 Å and 1 Ca at 2.48 Å, where O had 1 Hf at 2.04 Å, 1 Bi at 2.31 Å and 1 Ca at 2.41 Å. At a charge of +2, with one unpaired electron and 91% of the atoms' spin on one N and one O, it has 1 O at 1.37 Å, 1 Hf at 2.14 Å and 1 Bi at 2.32 Å, where O had 1 Hf at 2.04 Å, 1 Bi at 2.31 Å and 1 Ca at 2.41 Å (of which 1 Ca is now 2.98 Å away), and lies 1.0 Å off the site. At a charge of +3, with two unpaired electrons and 81% of the atoms' spin on one N and one O, it has 1 O at 1.28 Å and 1 Bi at 2.42 Å, where O had 1 Hf at 2.04 Å, 1 Bi at 2.31 Å and 1 Ca at 2.41 Å (of which 1 Ca is now 3.14 Å away and 1 Hf is now 2.25 Å away), and lies 1.3 Å off the site, and one O atom has moved 0.7 Å off its site.", "At a charge of +3, HSE06 leaves a force of 1.0 eV/Å, net of any in the perfect cell, on an atom, so that state might gain up to some tenths of an eV by relaxing.", "In the study in r²SCAN, the last hole at a charge of +3 is bound hardly more deeply, if at all, than one that traps itself in the perfect crystal, which gains 0.72 eV with its self-interaction avoided. So it may belong or pass to the host, and that charge may not be stable. In such a compound of Bi, HSE06's gap may be too wide as well as too narrow, and the levels' depths err with it.", "The remaining notes are on the crystal's structure and ground state.", "Without spin–orbit coupling, a wide gap in r²SCAN of an oxide of Bi is typically within about 10% of the measured edge of absorption."], "on_the_method": {"known_error": "Only two deep acceptors' levels were checked, which were 0.06 and 0.13 eV deeper than measured."}}, "run_times": {"this_property": ["Our DFT code, r²SCAN single point (10 atoms, 4×4×4 k-mesh): 7 s on 4 vCPUs (AMD EPYC).", "Our DFT code, HSE06 single point with band energies (10 atoms, 50 k-points, bands at 2 k-points): 36 s on 16 vCPUs (AMD EPYC).", "Our DFT code, r²SCAN single point with band energies (10 atoms, 5×5×5 k-mesh, bands at 4 k-points): 10 s on 4 vCPUs (AMD EPYC).", "Our DFT code, r²SCAN DFPT Γ-point phonons, permittivity and Born charges with their ground state (10 atoms, 4×4×4 k-mesh, further k-points of its own for the field's response): 26 s on 16 vCPUs (AMD EPYC).", "pydefect, finite-size charge corrections, 31 runs: 2 to 3 s each on 4 vCPUs (AMD EPYC), summing to 76 s.", "Its runs, timed or not, include those on the perfect crystal, and the semilocal search for the defect's structures."]}}